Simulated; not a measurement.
{"material": "CaMgPb", "space_group": "Pnma (62)", "method": "Plane-wave PAW DFT in our DFT code, on a perfect, fully ordered crystal, which may really be disordered, or stable only at another pressure or temperature. The main method, r²SCAN, relaxed it at 0 K within its space group, and searched its primitive cell for a lower electronic or magnetic state. Its Fermi surface is in r²SCAN, PBEsol, LAK (the meta-GGA of Lebeda, Aschebrock and Kümmel), HSE06 and r²SCAN with spin–orbit coupling, all from that structure and any moments, with no further search. Spin–orbit coupling is left out unless it's named. The interpolated bands were cut into sheets at a row of energies, for a thermal mean at 295 K, and Chambers's formula was summed over the electrons' semiclassical orbits on them, without magnetic breakdown. Except in any section on phonons, the scattering isn't calculated. Every state is assumed to have either the same mean free path λ or the same relaxation time, whose size then cancels from the weak-field Hall coefficient.", "definitions": "The Hall tensor R is that of E = (R B) × J, and is negative for electrons. Its mean is a third of its trace. The Hall density is 1/|eR|, from that mean, and counts the carriers only for a single round pocket. ρλ is the resistivity times an equal path, and its mean is that of the mean conductivity. The Hall mobility is the size of the mean R over the mean resistivity, so in an anisotropic metal it mixes directions. It's left out where the anisotropy is extreme, or puts it above the mobility for every choice of axes. The ballistic conductance is per area of the named plane. x lies along a, y in the plane of a and b, and z at right angles to both.", "tests": "Our tests, as shares of a Hall tensor's largest component (or of 0.5e-10 m³/C, if that is more), for assumed scattering: in the main method, finer meshes and sheets moved about 4,000 metals' tensors at 0 K by a median 0.3%, about one in 100 by over 10%, and the worst by 56%. Our own sum over the triangles stands in for the orbits where the usual sheets failed, where ρλ differs over tenfold between directions, or where the tensors at 0 and 295 K lie very far apart. In PBEsol, VASP with BoltzTraP2 repeated 131 cells of up to 8 atoms within a median 2.5% for equal paths and 5% for equal times, though a tenth were over about 20% off, and the worst 73%. The finer settings moved the mean transverse magnetoresistance at 100 T nm by a median 0.3% of itself and up to 20%, where it's over 0.001%. HSE06's k-mesh is twice as coarse as the others', and neither it nor the phonons' meshes were tested.", "lab_check": "Our Hall coefficients missed their lab check, which was fixed beforehand for equal paths. In 15 nonmagnetic compounds at room temperature, two of them silicides and none an aluminide, the main method's differed from the measured ones by a median 59%, with one sign wrong, and 5 of 14 elements' signs were wrong too. For equal times the compounds' differed by 57%, with no sign wrong. With the phonons' own scattering they differed by 39%, with no sign wrong, in the 14 that gave a value. Most of the measurements are of films or were read off figures, and three doubtful ones were left out. Other studies of three of our worst misses, which we looked for only afterwards, differ from those used by up to tenfold and lie nearer to ours, so these figures may overstate our errors up to twofold.", "series": ["Crystals in Pnma with 4 Ca, 4 Mg and 4 X in the primitive cell: Hall coefficients"], "doubts": ["Some of these results are doubtful; see the notes after them."], "with_the_phonons'_scattering": "Its phonons weren't calculated, so its stability is unchecked too.", "Hall_coefficient_at_295_K_for_assumed_scattering_1e-10_m3_C": {"r²SCAN": {"equal_mean_free_paths": {"field along a": -687.0, "field along b": 425.0, "field along c": 312.0, "mean": 16.8}, "equal_relaxation_times": {"field along a": -97.0, "field along b": 688.0, "field along c": 601.0, "mean": 397.0}}, "PBEsol": {"equal_mean_free_paths": {"field along a": -37.5, "field along b": 4.1, "field along c": 42.3, "mean": 2.94}, "equal_relaxation_times": {"field along a": 22.5, "field along b": 43.2, "field along c": 105.0, "mean": 56.9}}, "LAK": {"equal_mean_free_paths": {"field along a": -30.0, "field along b": 7.68, "field along c": 32.5, "mean": 3.37}, "equal_relaxation_times": {"field along a": 40.8, "field along b": 53.1, "field along c": 129.0, "mean": 74.3}}, "HSE06": {"equal_mean_free_paths": {"field along a": -1280.0, "field along b": 772.0, "field along c": 519.0, "mean": 3.26}, "equal_relaxation_times": {"field along a": -365.0, "field along b": 1000.0, "field along c": 726.0, "mean": 455.0}}, "r²SCAN with spin–orbit coupling": {"equal_mean_free_paths": {"field along a": -56.2, "field along b": -20.1, "field along c": -1.75, "mean": -26.0}, "equal_relaxation_times": {"field along a": 21.7, "field along b": 63.2, "field along c": 61.2, "mean": 48.7}}}, "its_mean_for_equal_paths": {"sign": "The methods disagree on its sign.", "range_across_methods_1e-10_m3_C": 42.8, "as_percent_of_their_mean_size": 410.0, "equal_times_give_the_opposite_sign_in": ["r²SCAN with spin–orbit coupling"]}, "from_that_mean": {"LAK": {"sign": "as of holes", "Hall_density_1e22_per_cm3": 1.85, "Hall_density_per_atom": 0.514, "Hall_mobility_for_each_nm_of_path_cm2_V_s": 0.206}}, "by_band_in_r²SCAN_for_equal_paths": {"about": "The bands near the Fermi level, upwards in energy, but for those with next to no part. Two that a screw axis sticks together on a face of the zone count as one.", "bands": [{"percent_of_the_conductivity": 51.5, "part_of_the_mean_Hall_coefficient_1e-10_m3_C": 589.0}, {"percent_of_the_conductivity": 48.5, "part_of_the_mean_Hall_coefficient_1e-10_m3_C": -572.0}]}, "magnetoresistance": {"about": "The rise of the resistivity in a field, in % and to no finer than 0.001, for equal paths. It depends only on the field times the path. A mean is over fields and currents along x, y and z. These values have no lab check.", "transverse_mean": {"r²SCAN": {"100 T nm": 4.7, "1000 T nm": 220.0}, "PBEsol": {"100 T nm": 3.5, "1000 T nm": 130.0}, "LAK": {"100 T nm": 3.2, "1000 T nm": 130.0}, "HSE06": {"100 T nm": 5.4, "1000 T nm": 260.0}, "r²SCAN with spin–orbit coupling": {"100 T nm": 3.0, "1000 T nm": 110.0}}, "longitudinal_mean": {"r²SCAN": {"100 T nm": 0.81, "1000 T nm": 14.0}, "PBEsol": {"100 T nm": 0.72, "1000 T nm": 13.0}, "LAK": {"100 T nm": 0.68, "1000 T nm": 13.0}, "HSE06": {"100 T nm": 0.92, "1000 T nm": 15.0}, "r²SCAN with spin–orbit coupling": {"100 T nm": 0.39, "1000 T nm": 6.6}}, "in_r²SCAN_at_100_T_nm": {"field along x": {"current along x": 0.16, "current along y": 5.5, "current along z": 4.4}, "field along y": {"current along x": 5.6, "current along y": 1.3, "current along z": 4.9}, "field along z": {"current along x": 3.5, "current along y": 4.7, "current along z": 1.0}}}, "Fermi_surface": {"r²SCAN": {"rho_lambda_1e-16_ohm_m2": {"along a": 629.0, "along b": 912.0, "along c": 617.0, "mean": 697.0}, "mean_speed_1e5_m_s": 2.63, "ballistic_conductance_1e15_S_m2": {"(001)": 0.0111, "(100)": 0.0106, "(010)": 0.00899, "(110)": 0.0102, "(101)": 0.012, "(011)": 0.0093, "(111)": 0.0103}}, "PBEsol": {"rho_lambda_1e-16_ohm_m2": {"along a": 214.0, "along b": 152.0, "along c": 124.0, "mean": 155.0}, "mean_speed_1e5_m_s": 3.01, "ballistic_conductance_1e15_S_m2": {"(001)": 0.0546, "(100)": 0.0364, "(010)": 0.0496, "(110)": 0.0475, "(101)": 0.049, "(011)": 0.0498, "(111)": 0.0482}}, "LAK": {"rho_lambda_1e-16_ohm_m2": {"along a": 212.0, "along b": 159.0, "along c": 137.0, "mean": 164.0}, "mean_speed_1e5_m_s": 3.26, "ballistic_conductance_1e15_S_m2": {"(001)": 0.0503, "(100)": 0.0363, "(010)": 0.0472, "(110)": 0.0456, "(101)": 0.0462, "(011)": 0.047, "(111)": 0.0459}}, "HSE06": {"rho_lambda_1e-16_ohm_m2": {"along a": 795.0, "along b": 1360.0, "along c": 858.0, "mean": 950.0}, "mean_speed_1e5_m_s": 2.86, "ballistic_conductance_1e15_S_m2": {"(001)": 0.00799, "(100)": 0.00808, "(010)": 0.00616, "(110)": 0.0074, "(101)": 0.00898, "(011)": 0.00646, "(111)": 0.00746}}, "r²SCAN with spin–orbit coupling": {"rho_lambda_1e-16_ohm_m2": {"along a": 212.0, "along b": 151.0, "along c": 125.0, "mean": 155.0}, "mean_speed_1e5_m_s": 3.03, "ballistic_conductance_1e15_S_m2": {"(001)": 0.0544, "(100)": 0.0382, "(010)": 0.0508, "(110)": 0.0471, "(101)": 0.0492, "(011)": 0.0508, "(111)": 0.0478}}}, "at_0_K": {"Hall_coefficient_1e-10_m3_C": {"r²SCAN": {"equal_mean_free_paths": {"field along a": -1970.0, "field along b": 348.0, "field along c": 65.9, "mean": -519.0}, "equal_relaxation_times": {"field along a": -477.0, "field along b": 1430.0, "field along c": 1060.0, "mean": 670.0}}, "PBEsol": {"equal_mean_free_paths": {"field along a": -52.3, "field along b": 4.71, "field along c": 75.9, "mean": 9.42}, "equal_relaxation_times": {"field along a": 19.1, "field along b": 57.9, "field along c": 133.0, "mean": 70.0}}, "LAK": {"equal_mean_free_paths": {"field along a": -40.2, "field along b": 1.88, "field along c": 42.8, "mean": 1.48}, "equal_relaxation_times": {"field along a": 38.0, "field along b": 62.4, "field along c": 162.0, "mean": 87.3}}, "HSE06": {"equal_mean_free_paths": {"field along a": -4360.0, "field along b": 928.0, "field along c": 222.0, "mean": -1070.0}, "equal_relaxation_times": {"field along a": -1200.0, "field along b": 3000.0, "field along c": 2050.0, "mean": 1280.0}}, "r²SCAN with spin–orbit coupling": {"equal_mean_free_paths": {"field along a": -74.5, "field along b": -31.6, "field along c": 5.04, "mean": -33.7}, "equal_relaxation_times": {"field along a": 6.48, "field along b": 57.6, "field along c": 63.5, "mean": 42.5}}}, "largest_change_of_a_component_with_finer_meshes_and_sheets_in_r²SCAN": {"equal_mean_free_paths": {"1e-10_m3_C": 3.1, "percent_of_the_largest_component": 0.2}, "equal_relaxation_times": {"1e-10_m3_C": 4.5, "percent_of_the_largest_component": 0.3}}}, "copper_calculated_likewise": {"Hall_coefficient_at_295_K_1e-10_m3_C": {"with_the_phonons'_scattering": {"r²SCAN": -0.399, "PBEsol": -0.389, "RPBE": -0.477}, "equal_mean_free_paths": {"r²SCAN": -0.357, "PBEsol": -0.358, "LAK": -0.35, "HSE06": -0.375}, "equal_relaxation_times": {"r²SCAN": -0.452, "PBEsol": -0.453, "LAK": -0.444, "HSE06": -0.472}}, "transverse_magnetoresistance_at_100_T_nm_percent": {"r²SCAN": 0.027, "PBEsol": 0.027, "LAK": 0.027, "HSE06": 0.028}}, "structure_in_r²SCAN": {"conventional_cell": {"lengths_A": [7.9338, 4.7271, 8.8806], "angles_deg": [90.0, 90.0, 90.0]}, "primitive_vectors_A": [[7.9338, 0.0, 0.0], [0.0, 4.7271, 0.0], [0.0, 0.0, 8.8806]], "fractional_sites": [["Ca", 0.0211, 0.25, 0.1827], ["Ca", 0.4789, 0.75, 0.6827], ["Ca", 0.9789, 0.75, 0.8173], ["Ca", 0.5211, 0.25, 0.3173], ["Mg", 0.1405, 0.25, 0.5611], ["Mg", 0.3595, 0.75, 0.0611], ["Mg", 0.8595, 0.75, 0.4389], ["Mg", 0.6405, 0.25, 0.9389], ["Pb", 0.2628, 0.25, 0.8825], ["Pb", 0.2372, 0.75, 0.3825], ["Pb", 0.7372, 0.75, 0.1175], ["Pb", 0.7628, 0.25, 0.6175]]}, "notes_on_the_results": {"doubts": ["In r²SCAN, PBEsol, LAK, HSE06 and r²SCAN with spin–orbit coupling its Fermi surface is small, so a slight shift of its bands or slight doping could change these values greatly.", "In r²SCAN its bands' parts of the mean Hall coefficient for equal paths nearly cancel, so unequal scattering could change even its sign."]}, "run_times": ["r²SCAN relaxation of the crystal, with a search for lower electronic states, in our DFT code (12 atoms): 361 s on 32 vCPUs (AMD EPYC 9755).", "r²SCAN Fermi sheets at 295 K, with their orbits in a magnetic field, in our DFT code (12 atoms): 106 s on 16 vCPUs (Intel Xeon).", "r²SCAN Fermi sheets at 0 K, with their orbits in a magnetic field, in our DFT code, 2 runs (12 atoms): 34 to 122 s each on 16 vCPUs (AMD EPYC, Intel Xeon).", "PBEsol Fermi sheets at 295 K, with their orbits in a magnetic field, in our DFT code (12 atoms): 67 s on 16 vCPUs (AMD EPYC).", "PBEsol Fermi sheets at 0 K, with their orbits in a magnetic field, in our DFT code (12 atoms): 21 s on 16 vCPUs (AMD EPYC).", "LAK Fermi sheets at 295 K, with their orbits in a magnetic field, in our DFT code (12 atoms): 112 s on 16 vCPUs (AMD EPYC).", "LAK Fermi sheets at 0 K, with their orbits in a magnetic field, in our DFT code (12 atoms): 39 s on 16 vCPUs (AMD EPYC).", "HSE06 Fermi sheets at 295 K, with their orbits in a magnetic field, in our DFT code (12 atoms): 247 s on 16 vCPUs (Intel Xeon).", "HSE06 Fermi sheets at 0 K, with their orbits in a magnetic field, in our DFT code (12 atoms): 75 s on 16 vCPUs (Intel Xeon).", "r²SCAN with spin–orbit coupling Fermi sheets at 295 K, with their orbits in a magnetic field, in our DFT code (12 atoms): 145 s on 16 vCPUs (Intel Xeon).", "r²SCAN with spin–orbit coupling Fermi sheets at 0 K, with their orbits in a magnetic field, in our DFT code (12 atoms): 185 s on 16 vCPUs (Intel Xeon)."]}